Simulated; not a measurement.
{"defect": "a dangling bond on Ge, backed by two Si and one Ge", "passivant": "Sb in place of the Ge", "place": "0.9 Å into the Si₀.₅Ge₀.₅ from interface 1, relaxed Si₀.₅Ge₀.₅(001) under SiO₂", "stack": "SiO₂ on relaxed Si₀.₅Ge₀.₅(001)", "series": ["one dangling bond's passivants (at H106, a dangling bond on Ge, backed by two Si and one Ge) in a stack of SiO₂ on relaxed Si₀.₅Ge₀.₅(001), by the passivant"], "model": "The clean cell has 212 atoms and is 11.1 × 11.1 Å in the plane. It repeats 18 Å of Si₀.₅Ge₀.₅ and 12 Å of amorphous SiO₂, with no vacuum. In the plane the Si₀.₅Ge₀.₅ has r²SCAN's lattice constant (a = 5.550 Å). The alloy is ordered, but its atoms that bond to the film's anions are all Si, and those that bear H are Ge. Its band edges are those of a 16-atom cell, which in r²SCAN lay within 0.06 eV (about 10% of the gap) of the mean of six random 64-atom ones. The film is one small, fully bonded network of about 2.2 g/cm³, which stands in for the glass. The channel's atoms with one, two and three bonds to O number 5, 2 and 1 at interface 1, and 4, 3 and 2 at interface 2. The cell is one of 48 networks that were annealed by switching bonds under a model of springs, with four H atoms on chosen sorts of site. The learned potential PET-MAD relaxed the lowest, and r²SCAN chose among eight for a low energy, a clean gap, a small field in the channel and a usual density. The cell was aged until 47 anneals and pushes with PET-MAD proposed nothing that r²SCAN put 0.01 eV lower. r²SCAN then relaxed its atoms and its period. A real interface has many local structures, and this is only one.", "method": "Plane-wave PAW DFT in our DFT code, with waves that fade out about a cutoff of 510 eV and end at 561, the one k-point (¼, ¼, ¼) and 0.01 eV of Gaussian smearing. The meta-GGA r²SCAN and the screened hybrid HSE06 each relaxed all the atoms, at a fixed lattice. The learned potential PET-MAD, which knows no charge, relaxed 10 starts of the bare defect and 15 with the passivant, and proposed their forms. Rough neutral single points, and then the relaxed states' orbitals, suggested which charges could be stable with the Fermi level between about -1.6 and 2.5 eV on HSE06's scale below. No charge past ±4 was tried, nor past ±2 in a cell that differs from the clean one only by an O atom or an added H. r²SCAN relaxed the likeliest forms, and any that were built by rule, with the charge +3, +2, +1, 0 or −1 when bare and +3, +2, +1, 0, −1 or −2 with the passivant. In the end each charge's Gaussian was moved across the layers from the defect's centre, by its fitted dipole over that charge and by 4 Å at most. The dipole was fitted again there, and that correction is the one used unless it gave a lower energy. The forms were then ranked again. HSE06 relaxed the lowest of them, and further starts. Each charge's lowest state was then solved again with a free spin and a search for lower electronic states. A charge counts only if it stays at the defect, and its periodic images are removed by this study's own solution of Komsa and Pasquarello's model for layered dielectrics. The single points are only of the charges that HSE06 holds. So small a cell can't show a shallow level. A layer's band edges are calculated apart, in the same functional on a k-mesh, and lined up by the potential at its inner atoms. They are the bulk material's, and lack a thin layer's confinement, though a monolayer's are those of the lone sheet. A crystal's have r²SCAN's shift from spin–orbit coupling, which nothing else has, and a glass's lie in the tails of its bands. No energy has vibrations or temperature.", "known_errors": "Against 10 measured activation energies of H₂'s reaction with dangling bonds and of the H's loss, with zero-point terms, HSE06 was 0.35 eV off on average (16% of their size). That missed our marks, but beat predicting no change between like cases. The others' mean misses were: HISS 0.36 eV (17%), r²SCAN 0.39 eV (18%). At the Si and Ge of a channel, its barriers counted from H₂ in the gas were on average 0.33 eV too low (21%), and its energies to free an H atom 0.48 eV too high (18%). Some of the measured barriers count from H₂ dissolved in the oxide, which could move that first error by 0.1 eV (6%) either way. Those are all in Si, SiGe, SiC or SiO₂, and no other material's, passivant's or step's energy was checked. r²SCAN's anharmonic X–H stretches were on average 2.6% from 12 measured ones, some of them on free surfaces. That failed our check, as it did no better between like cases than predicting no change. Against 10 measured levels of dangling bonds at Si and SiC under SiO₂, HSE06 was 0.58 eV off on average (28% of the gap). That failed our check, as it did no better between like cases than predicting no change. On Si its +1/0 levels were on average 0.31 eV too low (28%), and its 0/−1 levels 0.13 eV too high (12%). On SiC those of a C adatom over a second-layer C, which may not be the measured centre, were 2.01 eV too high (62%). Against 46 measured levels of main-group defects in bulk crystals, placed in the middle of such stacks' channels, HSE06 gave a value for 43, and was 0.13 eV off on average (7% of the gap). That missed our marks, but beat predicting no change between like cases. Against 24 measured levels of transition metals placed likewise, HSE06 was 0.18 eV off on average (13% of the gap). That passed our check. Against 9 measured levels in insulators, which are less surely assigned, HSE06 gave a value for 7, and was 0.54 eV off on average (8% of the insulator's calculated gap), mostly too low. That missed our marks, but beat predicting no change between like cases. Against 36 measured valence offsets at insulators, HSE06 was 0.73 eV off on average (36% of their size), mostly too low. That missed our marks, but beat predicting no change between like cases. HSE06's isotropic hyperfine couplings were a median of 22% from 9 measured ones. That missed our marks, but beat predicting no change between like cases. This stack's HSE06 barrier for electrons from Si₀.₅Ge₀.₅ into amorphous SiO₂, as a mean over its interfaces, is 0.82 eV (27%) under one laboratory's measurement. A 4×4 k-mesh moved r²SCAN's formation energies of seven defects by up to 0.03 eV (about 1%) in a stack on Si that is 12 Å wide, and a Si vacancy's by 0.18 eV (about 5%) in one of 11 Å. The search for forms had one round unless the method says two, and it can miss a lower one, above all in a glass. After one round, a harder search put some charge over 0.1 eV lower in r²SCAN in 18 of 70 random defects, by 0.55 eV on average (19% of those formation energies) and up to 1.3. After two, a third round did so in 8 of 50 others, by 0.47 eV on average (23% of those formation energies) and up to 1.0. A state with fewer than two unpaired electrons had our DFT code's light search for lower electronic states, and its standard one lowered none of 180 such states. In 139 defects, VASP's r²SCAN levels on the same structures differed by 0.02 eV on average (0.8% of the first layer's HSE06 gap). In 73 cases drawn at random, a wider search from another seed found a passivated form over 0.1 eV lower in r²SCAN for 21, by up to 3.44 eV (74% of its binding energy). In 69 cases, VASP's r²SCAN binding energy on the same structures differed by 0.03 eV on average (0.5%).", "notes": ["At a level outside the gap of Si₀.₅Ge₀.₅, one of the two charges would in time give its carrier to those bands. It stays at the defect here, since this thin cell's gap is wider or its own atoms hold it."], "conventions": "Edges, levels and orbitals count from each functional's own valence edge of Si₀.₅Ge₀.₅, where that layer comes nearest to the bare defect. A built-in field makes that edge vary with depth, which moves any energy that changes the charge. A binding energy is what it takes to remove the passivant, and a reaction energy is negative where passivation gives energy off. A solid element has its r²SCAN structure, a dense k-mesh, and no spin unless it's Cr, Mn, Fe, Co or Ni. An energy at an edge or at mid-gap has the Fermi level there in Si₀.₅Ge₀.₅, and each defect in its lowest held charge. Atoms keep their numbers in the clean stack, added ones follow those, and z runs across the layers. Each near atom is at its periodic image nearest the defect, so a bond may cross the cell's edge. An IAO charge is an atom's charge in our DFT code's intrinsic atomic orbitals.", "band_edges_eV": {"HSE06": {"Si₀.₅Ge₀.₅": {"valence": 0.0, "conduction": 0.93}, "amorphous SiO₂": {"valence": -4.28, "conduction": 3.19}}, "HISS": {"Si₀.₅Ge₀.₅": {"valence": 0.0, "conduction": 1.18}, "amorphous SiO₂": {"valence": -4.83, "conduction": 3.71}}, "TASK": {"Si₀.₅Ge₀.₅": {"valence": 0.0, "conduction": 0.9}, "amorphous SiO₂": {"valence": -4.03, "conduction": 4.47}}, "r²SCAN": {"Si₀.₅Ge₀.₅": {"valence": 0.0, "conduction": 0.6}, "amorphous SiO₂": {"valence": -3.65, "conduction": 2.71}}, "G₀W₀ from HSE06, in the bulk crystal, on HSE06's scale, with no like correction to the defect's levels": {"known_error": "G₀W₀'s edges aren't shown to be better than the hybrids'. It has no vertex terms or vibrations, its gap of Si is 1.41 eV, or 26% over the 1.12 measured at room temperature, and a start from r²SCAN made seven crystals' gaps 6 to 15% narrower.", "Si₀.₅Ge₀.₅": {"valence": -0.55, "conduction": 0.62}}}, "reaction_energy_at_mid-gap_eV": {"exchanging atoms with rhombohedral Sb and Ge": {"HSE06": -0.77, "HISS": -1.0, "r²SCAN": -0.71}}, "effect on the gap of Si₀.₅Ge₀.₅": {"bare, it has a deep level in the gap; with the passivant, it is neutral across the gap": ["HSE06", "HISS", "TASK", "r²SCAN"]}, "lowest_held_charges_as_the_Fermi_level_rises_through_that_gap": {"bare": {"HSE06": ["0", "−1"], "HISS": ["0", "−1"], "TASK": ["0", "−1"], "r²SCAN": ["0", "−1"]}, "passivated": {"HSE06": ["0"], "HISS": ["0"], "TASK": ["0"], "r²SCAN": ["0"]}}, "charge_transition_levels_eV": {"bare": {"+1/0": {"HSE06": -0.41, "HISS": -0.32, "TASK": -0.69}, "0/−1": {"HSE06": 0.3, "HISS": 0.6, "TASK": 0.15, "r²SCAN": 0.09}}, "passivated": {"+1/0": {"HSE06": -1.57, "HISS": -1.36, "TASK": -1.97, "r²SCAN": -1.71}}}, "agreement_of_the_functionals": {"all_give_the_reaction_with_the_elements_one_sign": true}, "bare_at_mid-gap_in_HSE06": [{"charge": "−1", "net_spin_moment_mu_B": 0, "atoms": [{"atom": "Ge102", "bonds_angstrom": {"Si105": 2.451, "Si94": 2.457, "Ge91": 2.526}, "bond_angles_degrees": [95.3, 95.3, 102.4], "iao_charge": -0.31, "iao_charge_in_the_clean_stack": -0.05}], "largest_move_of_a_host_atom_angstrom": {"within 5 Å": 0.46, "beyond": 0.05}, "localised_orbitals": [{"eV": -0.18, "spin": "both", "filling": 1.0, "share_on_the_near_atoms": 0.66, "largest_shares": {"Ge102": 0.39, "Si94": 0.08}}], "included_correction_for_periodic_images_eV": 0.05}], "passivated_in_HSE06": [{"charge": "+1", "net_spin_moment_mu_B": 1, "atoms": [{"atom": "Sb213", "bonds_angstrom": {"Si94": 2.553, "Ge91": 2.635}, "bond_angles_degrees": [100.3], "iao_charge": 0.12}], "new_bonds_angstrom": {"Ge91–Sb213": 2.63, "Si94–Sb213": 2.55, "Si105–O186": 1.8}, "largest_move_of_a_host_atom_angstrom": {"within 5 Å": 1.44, "beyond": 0.34}, "hirshfeld_spins": {"Sb213": 0.69}, "hyperfine_couplings_MHz": [{"atom": "Sb213", "isotope": "Sb-121", "isotropic": -273.4, "principal_values": [-751.3, -736.8, 667.8]}, {"atom": "Si81", "isotope": "Si-29", "isotropic": -28.4, "principal_values": [-34.5, -25.7, -24.9]}, {"atom": "Si94", "isotope": "Si-29", "isotropic": 23.8, "principal_values": [21.0, 23.0, 27.4]}, {"atom": "O143", "isotope": "O-17", "isotropic": -19.7, "principal_values": [-24.1, -17.5, -17.4]}], "localised_orbitals": [{"eV": 0.48, "spin": "down", "filling": 0.0, "share_on_the_near_atoms": 0.78, "largest_shares": {"Sb213": 0.53}}], "included_correction_for_periodic_images_eV": 0.12}, {"charge": "0", "net_spin_moment_mu_B": 0, "atoms": [{"atom": "Sb213", "bonds_angstrom": {"Si105": 2.595, "Si94": 2.597, "Ge91": 2.668}, "bond_angles_degrees": [96.0, 97.1, 104.4], "iao_charge": 0.05}], "new_bonds_angstrom": {"Ge91–Sb213": 2.67, "Si94–Sb213": 2.6, "Si105–Sb213": 2.6}, "largest_move_of_a_host_atom_angstrom": {"within 5 Å": 0.05, "beyond": 0.04}, "included_correction_for_periodic_images_eV": 0.0, "near_atoms_angstrom": {"Sb213": [0.0, 0.0, 0.0], "Si105": [-1.29, 1.61, 1.58], "Si94": [-1.79, -0.82, -1.69], "Ge91": [1.06, 1.91, -1.54], "O158": [1.88, 1.37, 2.05], "O143": [-2.43, 2.32, 0.69], "O212": [-1.78, -2.92, 0.6], "O209": [-0.27, 2.76, 2.11], "O150": [-2.01, 0.94, 2.88], "Si101": [-2.99, -2.29, -0.34], "Ge86": [-0.42, -2.28, -3.03], "Si81": [2.46, 0.49, -2.94], "Si113": [1.32, 2.86, 2.34], "O155": [3.21, -0.83, 2.14], "Si133": [3.36, 0.75, 2.13], "Ge89": [1.07, -3.72, -1.73], "Si90": [3.81, -0.97, -1.6]}}], "higher_forms_with_the_passivant": {"charge 0": {"r²SCAN": [{"eV_higher": 1.81, "net_spin_moment_mu_B": 0, "new_bonds_angstrom": {"Ge91–Sb213": 2.62, "Si94–Sb213": 2.53, "Si105–O186": 1.85}}]}}, "charges_tried_and_not_held_with_the_passivant": {"HSE06": {"+3": "a hole lay in the stack's own filled states, wholly or in part", "+2": "a hole lay in the stack's own filled states, wholly or in part"}, "r²SCAN": {"+3": "a hole lay in the stack's own filled states, wholly or in part", "+2": "a hole lay in the stack's own filled states, wholly or in part", "−1": "an electron lay in the stack's own empty states, wholly or in part", "−2": "an electron lay in the stack's own empty states, wholly or in part"}}, "run_times": ["r²SCAN relaxation in our DFT code, 10 runs (211 to 212 atoms): 49 to 766 s each on 16 vCPUs (AMD EPYC, Intel Xeon).", "search of the defect's forms with the learned potential PET-MAD, 2 runs (211 atoms): 143 to 148 s each on 16 vCPUs (AMD EPYC, Intel Xeon).", "r²SCAN single point with a search for lower states in our DFT code, 7 runs (211 to 212 atoms): 142 to 864 s each on 16 vCPUs (AMD EPYC, Intel Xeon).", "r²SCAN rough single points on the proposed forms in our DFT code, 3 runs (211 atoms): 31 to 127 s each on 16 vCPUs (AMD EPYC, AMD EPYC 9755, Intel Xeon 6975P-C).", "HSE06 relaxation in our DFT code, 4 runs (211 to 212 atoms): 351 to 678 s each on 16 vCPUs (AMD EPYC, Intel Xeon).", "HSE06 single point with a search for lower states in our DFT code, 4 runs (211 to 212 atoms): 35 to 38 s each on one H100.", "HSE06 single point with a search for lower states in our DFT code, 3 runs (211 atoms): 493 to 1,040 s each on 32 vCPUs (AMD EPYC, Intel Xeon).", "r²SCAN relaxation in our DFT code, 11 runs (211 to 212 atoms): 10 to 18 s each on one H100.", "r²SCAN single point with a search for lower states in our DFT code, 3 runs (211 atoms): 12 to 22 s each on one H100.", "HSE06 relaxation in our DFT code, 4 runs (211 atoms): 14 to 26 s each on one H100.", "HISS single point with a search for lower states in our DFT code, 4 runs (211 to 212 atoms): 46 to 56 s each on one H200.", "TASK single point with a search for lower states in our DFT code, 4 runs (211 to 212 atoms): 108 to 327 s each on 16 vCPUs (AMD EPYC, Intel Xeon).", "HISS single point with a search for lower states in our DFT code, 2 runs (211 atoms): 47 to 49 s each on one H100.", "TASK single point with a search for lower states in our DFT code, 2 runs (211 atoms): 12 to 14 s each on one H100."]}